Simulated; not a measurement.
{"formula": "Cr2RhB2", "space_group": "Immm", "property": "magnetic ground state among collinear orders", "method": {"name": "r²SCAN", "program": "dft", "known_error": "On metals of V to Ni other than oxides and halides in our tests, it told rightly whether a magnet has a net moment or is an antiferromagnet in 82 of 96, made strong magnets' net moments 14% too large on average, and gave moments to 13 of 22 that have no magnetic order. Its competing phases and elements may have used any of our builds. Put on one zero, their energies agreed within 0.13 meV per atom in nine of ten, but about one magnetic run in fifty ended in another state."}, "notes": ["The moments are spins alone, and a site's is that within a sphere whose radius is about 0.4 of its atom's shortest bond.", "r²SCAN puts the magnetic metals Cr, Fe and Co too low in energy beside many of their compounds, so one that has been made can seem unstable, most of all where that element is among its competing phases.", "Plain r²SCAN's moments in the antiferromagnetic metals that we tested were about right where the measured ones are large, but 1 to 2 μB too high where those are about 2 μB or less. Plain r²SCAN also gives moments, small or large, to many metals that have no magnetic order."], "caution": "Some of these results are doubtful; see the notes after them.", "values": {"magnetic_order": "antiferromagnetic", "kind_of_order_is_decided_in_this_method": true, "net_moment_μB_per_formula_unit": 0.0, "site_moments_μB": {"Cr": [2.35, -2.35]}, "list_of_orders": [{"order": "the ground state's order (spins opposed in none of the Cr–Cr pairs at 2.87 Å and all at 2.93 Å)", "energy_meV_per_magnetic_atom": -374}, {"order": "spins opposed in none of the Cr–Cr pairs at 2.87 Å and 4/5 at 2.93 Å", "energy_meV_per_magnetic_atom": -241}, {"order": "spins opposed in all of the Cr–Cr pairs at 2.87 Å and 2/5 at 2.93 Å", "energy_meV_per_magnetic_atom": -161}, {"order": "spins opposed in all of the Cr–Cr pairs at 2.87 Å and 3/5 at 2.93 Å", "energy_meV_per_magnetic_atom": -130}, {"order": "parallel spins (1.7 μB on Cr)", "energy_meV_per_magnetic_atom": 0}]}, "structure": {"cell": {"a": 2.873, "b": 4.837, "c": 7.488}, "sites": [["Cr", "4i", 0, 0, 0.3046], ["Rh", "2b", 0, 0.5, 0.5], ["B", "4g", 0, 0.3277, 0]], "relaxed_in": "r²SCAN", "starting_structure": "a guess, made by putting other elements into a known structure and scaling its cell"}, "ground_state": {"method": "r²SCAN", "program": "dft", "energy_above_hull_meV_per_atom": 111}, "notes_on_the_results": {"notes": ["By their coarse meshes of k-points, the list's energies can be several meV off.", "Spins are parallel out to 2.87 Å, and opposed in all of the Cr–Cr pairs at 2.93 Å and in all at 4.10 Å. The spins form alternating (011) layers, 1.6 to 2.5 Å apart.", "This is the lowest state found from 30 collinear starts. The list's distances and energies, per Cr, are from rougher runs with fewer k-points, on one structure close to the final one. With the two compared states relaxed and with the full k-points, this state lies 273 meV per Cr below the state without moments. The list leaves out further states, from −74 up."]}}